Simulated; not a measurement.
{"film": "amorphous In–Zn oxide (In:Zn = 5:1)", "defect": "one added H", "method": "Plane-wave PAW DFT in VASP 6.6.1, with the potentials In_d, Ga_d_GW, Zn, O and H, at 450 eV, in a periodic amorphous cell of about 72 metal atoms, made self-consistent at the one k-point (¼, ¼, ¼). Each run begins with a rough one in PBEsol, which in a charged cell gives a BRMIX warning, as it starts from neutral atoms. Every run is a single point at a structure that r²SCAN relaxed in our DFT code, in a cell that a learned potential had quenched. A defect's structure is a minimum from a search about one site. It needn't be the lowest there, nor its charge the stable one. The cell has one defect for about 100 O, and a uniform background cancels any charge. Its O are matched to the perfect film's by the least movement, which also names any vacant site, and a distance from the defect is from the nearest of that site and its H. r²SCAN and LAK are meta-GGAs, and HSE06 is a screened hybrid. A quadrupole coupling, as NMR sees it, is C_Q = eQV_zz/h, where V_zz is the largest principal value in size of the electric field gradient at the nucleus, with the atoms at rest and no spin. η is that tensor's asymmetry, from 0 to 1, and near 1 the sign of C_Q means little. Q is 2.85783 for ²H, −25.58 for ¹⁷O, 772 for ¹¹⁵In, 107 for ⁷¹Ga and 122 for ⁶⁷Zn, in mb (Pyykkö, Mol. Phys. 116, 1328, 2018), the last good to 8%. The cores are frozen, so their polarisation is left out. The atoms described are any H, any hydroxyl's O, the nearest metal to any H on metal and, where electrons are trapped, the nearby metal or pair of metals whose spheres gain most s electrons in r²SCAN. Beside an H, those must also match the metals that hold the electrons in our DFT code. If that leaves no O or no metal, the most changed one is added, which is that within 4 Å whose 1s level the defect moves most, up or down. In, Ga and Zn count as bonded to O within 2.65, 2.35 and 2.5 Å, and to H within 2.45, 2.2 and 2.25, and H to O within 1.3.", "film's_making": "The film is modelled by 7 cubic, periodic and stoichiometric cells of 174 atoms, with no surface and no hydrogen of their own. A learned potential cooled each from a melt, at 30 K/ps from 1,900 to 700 K, at no pressure. Most compositions were cooled more slowly, but those like this one then tend to crystallise. 1 more of this film's cells was dropped for beginning to crystallise. r²SCAN relaxed the cells to zero pressure, though a cube keeps a shear stress of about 1 GPa, and aged them: it put a vacancy (neutral, and +2) or a proton at each O, or a hydride beside each metal atom, relaxed, undid that and relaxed again, and kept any form that was over 0.04 eV lower with no O–O or metal–metal bond. A wider search can still find lower ones. A sputtered or ALD film isn't made so, and its structure may differ.", "known_errors": "Against PySCF's r²SCAN with all electrons in 11 small molecules, the gradients at In, Ga and Zn were on average 10 to 12% too small with the usual potentials, and 2 to 4% with semicore ones, which free the next s and p shells. With either they were about 4% too small at O, and 3% too large at H. In four cells of amorphous InGaZnO₄, semicore potentials raised In's by 10%, Ga's by 9% and Zn's by 4%. No value here is corrected for that. In five defects' cells with the usual potentials, a cutoff of 600 eV or four k-points moved an element's in r²SCAN by under 1% on average. No larger cell was tried, and no second code has repeated a film.", "lab_check": "Against seven measured couplings of Zn, Ga and O in crystalline oxides and hydroxides, r²SCAN's median miss was 20%, which misses our bar of 15%, LAK's 20% and HSE06's 18%. r²SCAN's were 20 to 26% too small at three Ga, 43% at the one Zn, and up to 17% too large at three O. With semicore potentials, which we tried afterwards, its median miss was 18%. We found none at In or H, or in a film.", "series": "Quadrupole couplings: added H atoms in amorphous In–Zn oxide (In:Zn = 5:1)", "cell": {"name": "cell 4, site 150", "atoms_with_no_defect": "In60 Zn12 O102", "side_Å": 13.25, "film's_density_g/cm³": 6.63}, "charge": "+1", "hydrogen_is": "a hydroxyl", "atoms_within_4_Å_of_the_defect_or_described_below,_by_their_numbers_in_this_cell,_xyz_in_Å": "H 174: 0.00 0.00 0.00; O 129: 0.50 -0.21 0.82; O 155: 0.20 1.20 -1.28; Zn 65: -1.36 1.81 -0.40; O 150: -0.61 -1.92 -1.21; In 27: 2.14 0.97 -0.30; In 42: 0.93 -2.25 0.18; O 105: -2.08 0.92 1.31; In 23: -1.03 -0.57 2.35; O 80: 2.52 -1.20 -0.79; O 130: -1.08 -2.61 1.55; O 82: -3.08 1.40 -1.33; O 140: 0.63 -0.40 3.56; In 1: -2.23 -2.89 -0.35; O 98: -1.27 3.52 0.48; In 51: -0.25 -1.99 -3.20; In 58: 0.71 2.29 -2.93; O 93: 2.47 2.81 0.72; O 88: 2.74 1.23 -2.35; O 156: 2.40 -2.48 1.75; O 167: -3.65 -1.30 -0.75", "nuclei": [{"nucleus": "²H of atom 174", "is": "a hydroxyl's H", "neighbours_(and_how_many_O_each_metal_has)": "nearest O at 0.983 and 1.77 Å; its O has In at 2.18 Å (6 O), In at 2.19 Å (5 O), In at 2.32 Å (6 O)", "C_Q_MHz": {"r²SCAN": 0.237, "LAK": 0.235, "HSE06": 0.239}, "η": {"r²SCAN": 0.03, "LAK": 0.03, "HSE06": 0.03}}, {"nucleus": "¹⁷O of atom 129", "is": "a hydroxyl's O", "neighbours_(and_how_many_O_each_metal_has)": "In at 2.18 Å (6 O), In at 2.19 Å (5 O), In at 2.32 Å (6 O); H at 0.983 Å", "from_the_defect_Å": 0.98, "in_the_perfect_film": "In at 2.09 Å (5 O), In at 2.11 Å (6 O), In at 2.15 Å (6 O)", "moved_from_there_Å": 0.32, "in_the_perfect_film_in_r²SCAN": {"C_Q_MHz": 5.36, "η": 0.67}, "C_Q_MHz": {"r²SCAN": -4.44, "LAK": -4.81, "HSE06": -4.39}, "η": {"r²SCAN": 0.56, "LAK": 0.49, "HSE06": 0.58}}, {"nucleus": "¹¹⁵In of atom 27", "is": "the most changed metal within 4 Å", "neighbours": "O at 2.14, 2.15, 2.19, 2.20, 2.25 and 2.32 Å; nearest metal In at 3.27 Å", "from_the_defect_Å": 2.37, "in_the_perfect_film": "O at 2.15, 2.15, 2.18, 2.22, 2.27 and 2.28 Å; nearest metal In at 3.26 Å", "moved_from_there_Å": 0.19, "in_the_perfect_film_in_r²SCAN": {"C_Q_MHz": -71, "η": 0.83}, "C_Q_MHz": {"r²SCAN": 123, "LAK": 122, "HSE06": 132}, "η": {"r²SCAN": 0.56, "LAK": 0.56, "HSE06": 0.57}}], "other_atoms_within_4_Å": {"columns": "the atom (and its neighbours), its distance from the defect in Å, C_Q in MHz in the perfect film in r²SCAN, the same here in r²SCAN, LAK and HSE06, and η here in r²SCAN", "rows": ["O 155 (In2Zn) 1.77 3.57 4.12 3.77 4.39 0.18", "Zn 65 (4 O) 2.30 -25.8 26.2 26.5 26.7 0.50", "O 150 (In3) 2.35 4.95 4.47 4.12 4.72 0.37", "In 42 (6 O) 2.44 190 220 217 230 0.17", "O 105 (In3Zn) 2.63 2.56 2.78 2.67 2.93 0.70", "In 23 (5 O) 2.63 231 173 171 180 0.11", "O 80 (In4) 2.90 -1.60 -1.33 -1.20 -1.45 0.79", "O 130 (In4) 3.22 2.56 2.00 1.80 2.19 0.59", "O 82 (In3Zn) 3.64 2.94 2.75 2.49 2.97 0.71", "O 140 (In3, was In4) 3.64 3.59 5.35 4.92 5.63 0.43", "In 1 (5 O) 3.66 -327 328 325 345 0.91", "O 98 (In2Zn) 3.77 -3.96 -3.91 -3.58 -4.24 0.90", "In 51 (4 O) 3.77 -204 185 182 194 0.89", "In 58 (5 O) 3.78 325 309 307 326 0.93", "O 93 (In3) 3.81 5.85 5.81 5.27 6.16 0.55", "O 88 (In4) 3.81 1.93 1.57 1.41 1.70 0.67", "O 156 (In4) 3.87 -3.01 -2.33 -2.15 -2.47 0.67", "O 167 (In4) 3.94 1.89 2.00 1.80 2.21 0.42"]}, "run_times": ["r²SCAN ground state, with core levels and field gradients, in VASP, 2 runs (174 to 175 atoms): 573 to 638 s each on 16 vCPUs (AMD EPYC, Intel Xeon).", "LAK ground state, with core levels and field gradients, in VASP (175 atoms): 733 s on 16 vCPUs (Intel Xeon).", "HSE06 ground state, with core levels and field gradients, in VASP (175 atoms): 3,410 s on 16 vCPUs (AMD EPYC)."]}